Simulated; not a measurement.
{"material": "amorphous SiO₂/largely crystalline HfO₂ with an oxide layer of 75% Ta and 25% Zr", "family": "dipole layers between amorphous silica and largely crystalline hafnia", "design": {"dopant": "Zr", "codopant": "Ta", "share": 75}, "added_cations_1e14_per_cm2": {"Ta": 5.44, "Zr": 1.81}, "method": "Learned potentials made this structure. NEP89 quenched the two films, and PET-MAD relaxed them, and then, with every mass set to 25 u, melted the middle of the stack at 5000 K, held it at 3200 K for 4.5 ps, cooled it to 1400 K in 9 ps and then to 100 K, and relaxed it. r²SCAN at 500 eV (PAW, Γ point, dipole correction) then relaxed it for up to 12 steps, towards 0.12 eV/Å. Atoms tagged 0 stayed where the potentials put them, and those tagged 2 moved as one body. The undoped stacks' and crystalline oxides' values were calculated beforehand in the DFT code, with the same PAW files. A threshold shift is the vacuum step of a blank, which is the same stack with a layer of HfO₂, less this stack's.", "check_against_measurements": "This method missed its check: for six elements, differences between mean shifts were 0.32 V off, where 0.25 was allowed and predicting no change gives 0.44. That supports a large change's direction, and not its size. The other quantities are unchecked. No measured shift was compared for Zr.", "limits": "There is no silicon channel, gate metal or fixed charge, and the layer was put at the interface by hand. The potentials have no explicit long-range electrostatics. PET-MAD's energies favour large dipoles more than r²SCAN's do, so it probably exaggerates differences between layers. The slab's free faces can set its gap. The melt's height is fixed by an assumed volume for each oxide, which the added thickness mostly repeats.", "note": "This is one small glass. Its step scatters from glass to glass by 0.6 to 1.2 V, depending on the layer, so only the mean of many is a prediction. A state's shares are as the DFT code divides it among the atoms, and another division would give other shares.", "zero_of_the_shifts": "The blank only adds HfO₂ to HfO₂, which should shift nothing, yet its vacuum step lies 0.26 ± 0.05 V from that of the stack with no layer, for an unknown cause. So the zero of these shifts is unsure by about that much, and those from the blank were mostly more negative than the measured ones. This layer's mean shift is negative from the blank and positive from the stack with no layer, so the calculation doesn't show which way it moves a threshold.", "threshold_shift_of_all_cells_V": {"mean": -0.092, "standard_error": 0.071, "cells": 126, "mean_from_the_stack_with_no_layer": 0.18}, "r2SCAN": {"vacuum_step_hafnia_less_silica_eV": -1.446, "slab_gap_eV": 3.831, "highest_filled_state_shares": {"Si": 0.0, "O": 0.95, "Hf": 0.05, "Ta": 0.0, "Zr": 0.0}, "lowest_empty_state_shares": {"Si": 0.02, "O": 0.36, "Hf": 0.1, "Ta": 0.5, "Zr": 0.02}, "threshold_shift_V": -0.027, "largest_force_left_eV_per_angstrom": 0.196, "dopants": {"Ta": {"effective_coordination_number": 5.0, "oxygen_bond_angstrom": 1.947, "share_of_its_oxygens_on_Si": 0.2, "share_of_its_oxygens_on_Hf": 0.7}, "Zr": {"effective_coordination_number": 5.51, "oxygen_bond_angstrom": 2.085, "share_of_its_oxygens_on_Si": 0.08, "share_of_its_oxygens_on_Hf": 0.75}}, "Si_O_Si_bridges": 43, "oxygens_on_one_Si": 10, "O_O_bonds": 0}, "structure_from_the_learned_potentials": {"cell_angstrom": [10.5, 10.5, 30.0], "elements": "Si Si O O O O O Si O O Si O O O Si O O O Si O O Si Si O O O O Si O O O O Si O Si O Si O Si O O O O O Si O Si Si Si O O Si Si O O O O O O Si O O O O O Si O Si Si O Si O O O O Hf O Hf Hf Hf O O O O O O Hf Hf Hf O O O Hf Hf Hf O O O O O Hf O O O O Hf Hf O O Hf O Hf O O O Hf Hf O O O Hf Hf O O Hf O Hf Hf O Hf O Hf O O O O O O O O O O O O O O O Ta O O Ta O Ta O O O Zr O O O Ta Ta O Zr O Ta O O O O O", "tags": "000111010100000011001001000110110001111011011111100000000101101100010110222122122112112112122112112122221111222212121212121111222122111111112222111111111111111111111111111", "positions_angstrom": [[7.484, 8.54, 6.422], [7.099, 0.85, 6.411], [1.597, 6.34, 6.08], [8.225, 9.846, 11.654], [5.83, 3.84, 12.436], [6.754, 1.398, 12.354], [4.735, 9.194, 9.089], [1.81, 8.763, 11.785], [6.748, 2.186, 5.544], [0.139, 0.749, 11.271], [2.865, 2.581, 6.547], [6.34, 3.605, 7.655], [8.898, 7.745, 6.469], [1.711, 3.65, 6.11], [1.023, 4.974, 6.721], [5.766, 0.5, 7.31], [2.516, 4.977, 13.104], [7.538, 3.143, 10.507], [5.43, 6.338, 6.186], [4.28, 2.982, 5.907], [5.325, 9.859, 11.844], [6.027, 9.98, 8.561], [9.657, 0.68, 8.241], [10.01, 3.15, 11.522], [5.428, 6.012, 7.801], [2.886, 7.628, 8.037], [1.308, 4.886, 8.323], [2.543, 1.275, 15.72], [1.154, 5.924, 10.872], [9.919, 5.189, 6.53], [6.656, 0.293, 9.82], [8.211, 4.991, 12.24], [6.574, 5.019, 8.438], [10.076, 2.051, 9.035], [5.82, 3.424, 6.114], [1.851, 2.672, 10.406], [6.77, 0.072, 11.43], [4.183, 1.469, 12.911], [1.455, 6.046, 12.505], [6.456, 7.503, 5.756], [3.617, 0.814, 10.366], [9.512, 4.949, 9.862], [7.07, 8.876, 7.97], [2.171, 7.496, 12.692], [6.001, 3.698, 10.822], [6.2, 5.098, 10.009], [8.796, 4.075, 11.01], [3.934, 0.248, 11.864], [9.71, 9.948, 10.97], [3.097, 2.569, 8.146], [2.08, 8.963, 5.951], [1.762, 10.338, 6.781], [2.645, 7.499, 6.432], [8.332, 1.097, 7.431], [2.472, 10.2, 8.225], [7.482, 9.965, 5.61], [10.321, 6.966, 8.48], [2.467, 8.584, 10.336], [4.007, 6.961, 5.743], [0.398, 5.715, 9.443], [2.616, 10.01, 12.436], [2.395, 1.121, 6.026], [9.502, 9.988, 9.35], [4.633, 3.084, 10.221], [0.201, 0.15, 7.11], [9.241, 6.435, 7.359], [7.943, 5.784, 8.05], [0.316, 2.164, 10.521], [3.154, 8.936, 8.959], [0.182, 8.803, 11.596], [3.295, 2.294, 9.736], [5.884, 4.93, 5.458], [5.656, 4.146, 22.526], [5.658, 7.647, 22.519], [8.184, 0.653, 22.72], [5.717, 7.773, 20.357], [8.181, 7.651, 22.717], [4.4, 0.646, 24.103], [5.196, 0.824, 20.283], [9.649, 4.149, 24.115], [2.93, 7.643, 22.71], [9.256, 5.935, 17.38], [6.132, 5.584, 16.782], [0.409, 0.659, 22.521], [2.214, 2.489, 14.673], [6.749, 5.968, 20.867], [4.401, 4.144, 24.108], [8.299, 1.659, 15.911], [10.15, 6.217, 15.406], [5.69, 2.398, 24.483], [9.446, 0.221, 20.142], [0.405, 4.147, 22.532], [9.65, 7.65, 24.104], [5.459, 3.702, 17.484], [0.705, 3.395, 17.303], [3.25, 2.392, 24.537], [0.025, 2.644, 19.094], [6.236, 0.042, 18.719], [0.441, 9.401, 24.466], [1.49, 4.76, 18.642], [1.818, 9.397, 22.998], [0.408, 7.645, 22.521], [2.934, 0.65, 22.712], [3.251, 9.394, 24.524], [4.976, 2.588, 19.174], [8.19, 9.653, 19.179], [5.924, 4.076, 20.405], [4.381, 9.372, 20.535], [8.5, 5.905, 24.536], [9.653, 0.651, 24.106], [5.66, 0.657, 22.524], [1.814, 2.397, 23.011], [4.183, 7.558, 19.003], [5.689, 9.398, 24.47], [1.658, 5.887, 20.926], [7.066, 5.899, 23.008], [0.828, 0.829, 20.04], [8.181, 4.15, 22.729], [1.642, 2.492, 20.969], [3.251, 5.9, 24.534], [0.522, 7.5, 20.358], [7.068, 9.401, 23.007], [9.786, 0.543, 15.168], [3.575, 4.211, 16.928], [2.984, 4.251, 14.873], [6.661, 2.28, 20.948], [4.398, 7.644, 24.098], [1.813, 5.894, 23.011], [8.502, 9.4, 24.535], [0.629, 4.151, 20.399], [0.44, 5.901, 24.482], [7.066, 2.401, 23.013], [1.493, 9.288, 20.745], [7.197, 4.417, 18.823], [3.821, 9.749, 17.511], [6.956, 9.34, 20.864], [4.582, 5.044, 19.203], [1.763, 7.588, 18.735], [9.6, 5.565, 20.189], [1.909, 1.882, 17.095], [8.502, 2.399, 24.542], [5.689, 5.898, 24.475], [0.442, 2.396, 24.485], [2.93, 4.146, 22.726], [5.782, 6.259, 14.038], [8.303, 5.723, 14.843], [9.456, 3.096, 16.483], [2.978, 9.242, 19.083], [9.35, 7.958, 19.38], [7.02, 7.6, 18.779], [8.262, 6.085, 18.892], [5.015, 3.623, 14.831], [5.409, 6.921, 15.762], [0.17, 6.083, 13.492], [6.515, 2.075, 16.967], [4.176, 1.144, 15.652], [3.115, 5.949, 18.164], [7.492, 3.047, 14.42], [8.735, 10.445, 17.324], [1.785, 10.348, 15.559], [0.122, 9.928, 16.443], [7.106, 4.817, 13.755], [3.026, 0.63, 19.675], [5.538, 0.043, 16.75], [0.943, 10.123, 18.234], [5.703, 1.996, 13.901], [6.579, 0.634, 14.918], [3.617, 6.713, 16.179], [10.402, 8.154, 15.93], [1.181, 4.945, 15.886], [5.997, 8.649, 16.097]]}, "structure_after_r2SCAN": {"cell_angstrom": [10.5, 10.5, 30.0], "elements": "Si Si O O O O O Si O O Si O O O Si O O O Si O O Si Si O O O O Si O O O O Si O Si O Si O Si O O O O O Si O Si Si Si O O Si Si O O O O O O Si O O O O O Si O Si Si O Si O O O O Hf O Hf Hf Hf O O O O O O Hf Hf Hf O O O Hf Hf Hf O O O O O Hf O O O O Hf Hf O O Hf O Hf O O O Hf Hf O O O Hf Hf O O Hf O Hf Hf O Hf O Hf O O O O O O O O O O O O O O O Ta O O Ta O Ta O O O Zr O O O Ta Ta O Zr O Ta O O O O O", "tags": "000111010100000011001001000110110001111011011111100000000101101100010110222122122112112112122112112122221111222212121212121111222122111111112222111111111111111111111111111", "positions_angstrom": [[7.484, 8.54, 6.422], [7.099, 0.85, 6.411], [1.597, 6.34, 6.08], [8.218, 9.85, 11.664], [5.842, 3.831, 12.398], [6.739, 1.461, 12.201], [4.735, 9.194, 9.089], [1.808, 8.783, 11.78], [6.748, 2.186, 5.544], [0.124, 0.762, 11.276], [2.865, 2.581, 6.547], [6.34, 3.605, 7.655], [8.898, 7.745, 6.469], [1.711, 3.65, 6.11], [1.023, 4.974, 6.721], [5.766, 0.5, 7.31], [2.685, 5.027, 13.014], [7.556, 3.169, 10.429], [5.43, 6.338, 6.186], [4.28, 2.982, 5.907], [5.324, 9.88, 11.859], [6.027, 9.98, 8.561], [9.657, 0.68, 8.241], [10.0, 3.158, 11.516], [5.428, 6.012, 7.801], [2.886, 7.628, 8.037], [1.308, 4.886, 8.323], [2.831, 1.427, 15.806], [1.259, 5.938, 10.794], [9.919, 5.189, 6.53], [6.664, 0.286, 9.803], [8.204, 5.047, 12.129], [6.574, 5.019, 8.438], [10.076, 2.051, 9.035], [5.82, 3.424, 6.114], [1.85, 2.671, 10.409], [6.765, 0.064, 11.403], [4.194, 1.507, 12.912], [1.547, 6.021, 12.413], [6.456, 7.503, 5.756], [3.62, 0.824, 10.369], [9.559, 4.95, 9.836], [7.07, 8.876, 7.97], [2.148, 7.512, 12.69], [6.014, 3.693, 10.783], [6.182, 5.11, 10.002], [8.811, 4.086, 10.957], [3.933, 0.277, 11.872], [9.702, 9.96, 10.973], [3.097, 2.569, 8.146], [2.08, 8.963, 5.951], [1.762, 10.338, 6.781], [2.645, 7.499, 6.432], [8.332, 1.097, 7.431], [2.472, 10.2, 8.225], [7.482, 9.965, 5.61], [10.321, 6.966, 8.48], [2.475, 8.591, 10.34], [4.007, 6.961, 5.743], [0.426, 5.728, 9.42], [2.623, 10.022, 12.435], [2.395, 1.121, 6.026], [9.494, 9.994, 9.354], [4.639, 3.082, 10.202], [0.201, 0.15, 7.11], [9.241, 6.435, 7.359], [7.943, 5.784, 8.05], [0.313, 2.17, 10.519], [3.154, 8.936, 8.959], [0.182, 8.817, 11.583], [3.293, 2.3, 9.733], [5.884, 4.93, 5.458], [5.89, 4.122, 22.199], [5.892, 7.622, 22.192], [8.417, 0.628, 22.393], [5.918, 7.692, 19.997], [8.414, 7.627, 22.39], [4.633, 0.622, 23.776], [5.4, 0.826, 19.997], [9.883, 4.124, 23.788], [3.163, 7.619, 22.383], [9.464, 5.891, 17.159], [6.25, 5.683, 16.602], [0.642, 0.635, 22.195], [2.346, 2.827, 15.066], [7.118, 5.954, 20.528], [4.634, 4.12, 23.782], [8.609, 1.662, 15.512], [10.285, 6.223, 15.234], [5.923, 2.374, 24.156], [9.758, 0.211, 19.79], [0.639, 4.122, 22.205], [9.883, 7.625, 23.777], [5.837, 3.653, 17.097], [1.088, 3.4, 16.948], [3.484, 2.368, 24.211], [0.222, 2.669, 18.74], [6.498, 0.086, 18.459], [0.675, 9.377, 24.139], [1.67, 4.769, 18.357], [2.051, 9.373, 22.672], [0.641, 7.621, 22.194], [3.167, 0.625, 22.386], [3.484, 9.37, 24.197], [5.211, 2.721, 18.812], [8.456, 9.655, 18.906], [6.12, 4.103, 20.107], [4.638, 9.302, 20.192], [8.733, 5.88, 24.21], [9.886, 0.626, 23.779], [5.894, 0.632, 22.197], [2.047, 2.372, 22.685], [4.538, 7.674, 18.404], [5.923, 9.373, 24.144], [1.876, 5.881, 20.597], [7.299, 5.875, 22.681], [1.12, 0.902, 19.551], [8.415, 4.125, 22.402], [1.88, 2.489, 20.622], [3.485, 5.875, 24.207], [0.78, 7.527, 20.068], [7.302, 9.377, 22.68], [9.958, 0.419, 14.745], [3.875, 4.295, 16.918], [3.244, 4.639, 14.861], [6.835, 2.269, 20.625], [4.632, 7.62, 23.771], [2.047, 5.869, 22.684], [8.736, 9.376, 24.208], [0.815, 4.131, 20.075], [0.674, 5.877, 24.156], [7.299, 2.376, 22.687], [1.774, 9.293, 20.412], [7.33, 4.441, 18.467], [4.017, 9.908, 17.166], [7.206, 9.255, 20.535], [4.641, 5.368, 19.543], [2.067, 7.582, 18.485], [9.808, 5.55, 19.941], [2.285, 1.835, 17.287], [8.735, 2.375, 24.215], [5.923, 5.874, 24.148], [0.675, 2.372, 24.158], [3.164, 4.121, 22.399], [5.894, 6.365, 13.878], [8.393, 5.729, 14.744], [9.867, 3.009, 16.073], [3.254, 9.245, 18.738], [9.586, 7.941, 19.102], [7.258, 7.598, 18.461], [8.478, 6.096, 18.681], [5.354, 3.784, 14.815], [5.546, 7.02, 15.594], [0.221, 5.92, 13.324], [6.928, 2.041, 16.707], [4.462, 1.412, 15.556], [3.376, 5.916, 18.122], [7.692, 3.05, 14.187], [9.068, 10.437, 17.019], [2.007, 10.609, 15.351], [0.341, 9.929, 16.1], [7.176, 4.854, 13.68], [3.348, 0.624, 19.416], [5.814, 0.094, 16.516], [1.227, 10.04, 17.888], [5.79, 2.059, 13.787], [6.738, 0.647, 14.657], [3.739, 6.602, 15.811], [10.679, 8.151, 15.594], [1.422, 5.141, 15.734], [6.232, 8.73, 15.878]]}, "run_times": ["melt and quench of 2 cells with the learned potential PET-MAD, 64 runs (171 atoms): 2,105 to 7,622 s each on 4 vCPUs (AMD EPYC, Intel Xeon).", "r²SCAN relaxation, 127 runs (171 atoms): 131 to 678 s each on 16 vCPUs (AMD EPYC, Intel Xeon).", "HSE06 single point, 4 runs (171 atoms): 549 to 724 s each on 16 vCPUs (AMD EPYC)."]}